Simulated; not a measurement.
{"step": "SiF3CH3* → SiF2CH3* + F*", "face": "C54-TiSi₂(131)", "about": "Part of a network of reactions for the thermal atomic layer deposition of TiSi2 on itself. The slab was cut from the crystal at rev-vdW-DF2's lattice (a = 4.805, b = 8.267, c = 8.541 Å), and is 7.5 Å thick, with its lowest 50% of atoms held and Si and Ti outermost. In rev-vdW-DF2 its surface energy is 10% above that of the lowest face that was tried, (111), at chemical potentials midway between those of the film's equilibria with its two neighbouring solids. In rev-vdW-DF2's tests of this slab with Cl, CO and an adatom, a finer k-mesh than the energies' moved an energy of adsorption by up to 0.01 eV (0.8%), a wider cell (where the site was the same) by 0.008 eV (0.5%), and more held layers by 0.01 eV (0.7%), where the percentages are of those energies' mean size. By rev-vdW-DF2's static energies this ending would take up more Si even at the film's Si-poor limit, so a lone fragment here binds to a face that would probably be partly covered. The film is taken to be this form of the crystal, though it may grow in another, or be amorphous.", "method": "Plane-wave PAW DFT in our DFT code. rev-vdW-DF2 made the structures and vibrations, from starts that learned potentials proposed, and r²SCAN+rVV10, optB88-vdW and RPBE are single points on those structures. optB88-vdW is close kin to rev-vdW-DF2, so their agreement shows little, and RPBE has no dispersion, so it binds large fragments too weakly. A star marks what is adsorbed. Each fragment is alone in its cell on a clean face, where a film that grows is crowded and rough. Energies are electronic, with no zero-point energy unless they say so. The slab is Ti24Si48, with its lowest 36 atoms held, in a cell of 1.11 nm² by 25 Å, with a dipole correction. Its k-mesh is 2×2 shifted for structures and 3×3 shifted for energies, which are extrapolated from a Gaussian smearing of 0.2 eV. Each energy had a search for lower electronic states. rev-vdW-DF2's also tested for a magnet, and the other methods have spin only where it found one. Wavenumbers are with the slab held still, so by the reduced mass the stretch of a bond to one of its atoms is too low, by up to about half where that atom is much the lighter. Reactants and products are each at their lowest found, and apart, from runs that aren't among those timed here. For a metal complex that any cycle doses, a whole silane, H2, O2, O3 and N2O, that is only among the forms in which it lands from the gas. Free molecules and solids were relaxed in rev-vdW-DF2 too, in cells and meshes of their own, and each method has one cutoff for them and the slab. Atoms count as bonded within 1.22 times the sum of their covalent radii plus 0.1 Å, and hollows of different stacking aren't told apart.", "search": "The learned potential PET-MAD began 18 scans and 40 guesses with the bonds half made, and refined the lowest, which it also tried at 24 other places. Another learned potential climbed from 32 copies of the lowest tops. DFT tried 3 of the lowest paths, and a lower one may exist. Moves between sites and conformers are taken to be faster than the step. One calculator jumped between all these structures, which is the likely cause of any warning on its trajectory's energy.", "known_errors": ["Against 15 barriers of small molecules on Ru, Rh, Ir and NiAl, derived from measurements (three are those of functionals that match molecular beams, one of them RPBE), the mean absolute error was 0.41 eV (46% of the mean size) in rev-vdW-DF2, 0.50 (55%) in r²SCAN+rVV10, 0.35 (39%) in optB88-vdW and 0.16 (18%) in RPBE. On average rev-vdW-DF2 put the 7 from the gas 0.56 eV (77%) too low, the 5 splittings on the surface 0.29 eV (31%) too low and the 3 recombinations 0.28 eV (22%) too high. In rev-vdW-DF2, 29 differences between them of over 0.2 eV (0.87 on average) were 58% off, and 86% had the right sign. So rev-vdW-DF2 missed our pass mark (0.2 eV and 25%, with differences under 50% off and 85% right in sign). RPBE met it. Trends between faces are barely tested. No measured case had a halogen, a precursor or a large ligand, or was on Mo or a silicide.", "A random 162 steps were searched again on PET-MAD alone, about three times as hard and from another seed. In rev-vdW-DF2 its top was over 0.1 eV lower (about 14% of a typical barrier) in 24, and that much higher in 11. Only 10 of the lower ones were converged saddles that lead to the products, and those were at most 0.5 eV lower.", "As a test of the program alone, VASP made r²SCAN+rVV10 single points on the same structures for 1099 steps of smaller fragments without spin. Its barriers differed from our DFT code's by a mean 0.004 eV (0.6% of their mean size), and by at most 0.03."], "outcome": "The top is a saddle that was converged on DFT's forces, with a negative curvature along its mode. DFT relaxations from its two sides gave the structures before and after it. Those could stop at 0.05 eV/Å, so either may be a shelf and no true minimum. It's the highest point of a path of several stages, not all of which DFT followed. The reactants are still whole on both sides of this saddle, so it only changes how they're bound. ", "top_above_the_reactants_eV": {"rev-vdW-DF2": 0.31, "r²SCAN+rVV10": 0.32, "optB88-vdW": 0.32, "RPBE": 0.54, "range": "0.23 eV, 62% of their mean size (0.01 eV without RPBE)"}, "top_above_the_free_molecule_eV": {"rev-vdW-DF2": -0.48, "r²SCAN+rVV10": -0.59, "optB88-vdW": -0.55, "RPBE": 0.35, "range": "0.94 eV, 191% of their mean size (0.11 eV without RPBE)", "signs": "differ, but only by RPBE's"}, "reaction_energy_eV": {"rev-vdW-DF2": -1.04, "r²SCAN+rVV10": -1.01, "optB88-vdW": -0.98, "RPBE": -0.78, "range": "0.26 eV, 27% of their mean size (0.06 eV without RPBE)", "signs": "agree"}, "rates": {"about": "By transition-state theory, at kT/h over the highest in free energy of the top and the two sides, with no tunnelling, diffusion or count of equivalent paths. Where two fragments meet, a constant is per site, and is to be multiplied by both coverages. The adsorbate's atoms vibrate harmonically on a rigid slab, with imaginary modes and those under 50 cm⁻¹ raised to that, which understates the entropy of what is loosely bound.", "°C": [200, 300, 400], "forward": {"rev-vdW-DF2_zero_point_change_to_the_top_eV": -0.03, "rev-vdW-DF2_prefactor_over_the_top_at_300_°C_per_s": "1.5e+12", "log10_rate_constant_per_s": {"rev-vdW-DF2": [9.2, 9.7, 10.1], "r²SCAN+rVV10": [9.1, 9.6, 10.0], "optB88-vdW": [9.0, 9.6, 10.0], "RPBE": [6.7, 7.7, 8.4], "range": [2.5, 2.0, 1.7], "range_without_RPBE": [0.2, 0.1, 0.1]}}, "backward": {"rev-vdW-DF2_zero_point_change_to_the_top_eV": 0.04, "rev-vdW-DF2_prefactor_over_the_top_at_300_°C_per_s": "1.0e+13", "log10_rate_constant_per_s": {"rev-vdW-DF2": [-1.7, 0.8, 2.6], "r²SCAN+rVV10": [-1.4, 1.1, 2.8], "optB88-vdW": [-1.2, 1.3, 3.0], "RPBE": [-1.4, 1.1, 2.9], "range": [0.5, 0.5, 0.4], "range_without_RPBE": [0.5, 0.5, 0.4]}}, "from_the_gas": {"about": "Of an ideal gas that is trapped at every collision, and then either leaves or takes this step, on 15 sites a nm².", "collisions_per_site_and_s_at_10_Pa": [8100.0, 7300.0, 6800.0], "log10_chance_per_collision": {"rev-vdW-DF2": [-0.1, -0.2, -0.5], "r²SCAN+rVV10": [0.0, 0.0, -0.1], "optB88-vdW": [0.0, -0.1, -0.2], "RPBE": [-7.9, -7.0, -6.4], "range": [7.9, 7.0, 6.3], "range_without_RPBE": [0.1, 0.2, 0.4]}}}, "in_rev-vdW-DF2": {"apart": {"SiF3CH3*": "F to 1 Ti", "SiF2CH3*": "Si to 3 Si and 2 Ti; F to 1 Ti (×2)", "F*": "F to 1 Ti"}, "along_the_path": {"before": {"eV_against_the_top_on_the_structures_mesh": -0.31, "parting_Si5–F8_Å": 1.59, "bonded": "F to 1 Ti"}, "top": {"eV_against_the_top_on_the_structures_mesh": 0.0, "parting_Si5–F8_Å": 1.69, "bonded": "F to 1 Ti (×2)"}, "after": {"eV_against_the_top_on_the_structures_mesh": -0.7, "parting_Si5–F8_Å": 1.91, "bonded": "Si to 1 Si and 2 Ti; F to 1 Ti (×2)"}}, "at_the_top": {"bonds_to_the_slab_Å": {"F6–Ti(s)": [2.19], "F8–Ti(s)": [2.17]}, "own_bonds_Å": {"C1–H2": 1.1, "C1–H3": 1.1, "C1–H4": 1.1, "C1–Si5": 1.84, "Si5–F6": 1.68, "Si5–F7": 1.6, "Si5–F8": 1.69}, "bader_charge_e": -0.23, "bader_charges_e": {"C1": -0.77, "H2": 0.06, "H3": 0.05, "H4": 0.04, "Si5": 3.01, "F6": -0.89, "F7": -0.84, "F8": -0.89}, "work_function_eV": {"clean": 4.38, "with_it": 4.09}, "d_band_centre_of_the_bonded_atoms_when_clean_eV": 0.95, "largest_move_of_a_slab_atom_Å": 0.09, "wavenumbers_cm-1": "147i 22 48 71 79 110 162 212 232 253 321 394 547 689 715 783 818 886 1255 1391 1400 2951 3029 3050", "structure_Å": "C1 0.00 0.00 3.39; H2 -0.86 0.27 2.77; H3 0.56 0.91 3.64; H4 -0.36 -0.46 4.32; Si5 1.08 -1.22 2.53; F6 -0.01 -2.38 1.99; F7 1.86 -2.19 3.52; F8 2.45 -0.37 2.04; Ti(s) -0.57 -3.10 0.00; Ti(s) 3.02 0.09 0.00"}}, "notes": ["SiF3CH3* is taken as it lands from the gas, with no full bond from its Si to the slab. A form with one may be much lower, and may be the one in which it lands on another face."], "run_times": ["a search for a fragment's poses with the learned potential PET-MAD (80 atoms): 932 s on 16 vCPUs (Intel Xeon).", "a search for a step's saddles with the learned potential PET-MAD (80 atoms): 1,369 s on 16 vCPUs (AMD EPYC).", "rev-vdW-DF2 search for a saddle and its ends in our DFT code, with the learned potential PET-MAD choosing the steps, 2 runs (80 atoms): 520 to 5,903 s each on 16 vCPUs (AMD EPYC, Intel Xeon).", "rev-vdW-DF2 relaxation of a slab in our DFT code (72 atoms): 31 s on 16 vCPUs (AMD EPYC).", "rev-vdW-DF2 single point on a slab in our DFT code, with a search for lower electronic states, 3 runs (72 to 80 atoms): 14 to 388 s each on 16 vCPUs (AMD EPYC, Intel Xeon).", "r²SCAN+rVV10 single point on a slab in our DFT code, with a search for lower electronic states, 2 runs (72 to 80 atoms): 104 to 134 s each on 16 vCPUs (AMD EPYC, Intel Xeon).", "optB88-vdW single point on a slab in our DFT code, with a search for lower electronic states, 2 runs (72 to 80 atoms): 31 to 79 s each on 16 vCPUs (AMD EPYC, Intel Xeon).", "RPBE single point on a slab in our DFT code, with a search for lower electronic states, 2 runs (72 to 80 atoms): 40 to 63 s each on 16 vCPUs (Intel Xeon).", "searches for saddles and their ends with a learned potential, and not DFT (80 atoms): 21 s on one shared H100.", "rev-vdW-DF2 force constants of an adsorbate by finite differences in our DFT code, 2 runs (80 atoms): 336 to 558 s each on 16 vCPUs (Intel Xeon)."]}